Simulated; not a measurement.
{"material": "amorphous Y₀.₇Sc₀.₃O₁.₀₉N₀.₂₇ on Ge", "family": "amorphous insulators on silicon, germanium and other cubic channels", "design": {"channel": "Ge", "host": "Y", "guest": "Sc", "share": 0.3, "nitrogen": 0.2}, "what": "one cell of amorphous Y₀.₇Sc₀.₃O₁.₀₉N₀.₂₇", "formula": "Sc13Y31N12O48", "method": "Quenched from the melt with the learned potential PET-MAD, which also gave the vibrations, and relaxed with its cell in r²SCAN (our DFT code). The gap with vibrations is from one snapshot, so its difference from the gap at rest is noisy. A gap is at Γ. It passes over one filled level for every 20 anions, and up to as many empty ones that are spread over fewer than ten atoms. The optical permittivity is from r²SCAN in VASP.", "check_against_measurements": {"summary": "This method failed its check, against internal photoemission from one group on 12 channels and photoemission from seven groups on silicon. Between channels, a change in the insulator's conduction edge over the channel's valence edge was 0.68 eV off (root mean square), where 0.5 was allowed and predicting no change gives 0.70. A change of insulator was 0.69 eV off for electrons, against 0.64, and 0.87 for holes, against 0.92. Without silica, both were about twice as far off as predicting no change. Against internal photoemission, the conduction edges of insulators other than silica lay 0.5 eV too low on silicon, on average, and 0.5 eV too high on germanium. Barriers for holes were 0.7 eV too high on average, and Al₂O₃'s and HfO₂'s on silicon 0.9 to 2.3 eV too high. Nine of the alloy channels weren't compared, SiGe among them. The channel's gap, which the barrier for electrons subtracts, is unchecked, as are the density, the permittivity and the bonds.", "properties": {}}, "caveats": ["By our own rule, a cell is partly crystallised if its cations' strongest Bragg peak is over half a perfect crystal's. Glassy ones have 0.15 to 0.4 of it, and some lie between.", "The hybrid's gaps of these glasses can miss those of real films by about 2 eV either way. Silica's is 9.9 eV against a measured 8.9 (Afanas'ev and Stesmans, 2000)."], "quench_ps": 13.8, "partly_crystallised": true, "density_g_cm3": 4.715, "optical_permittivity_zz": 4.565, "gap_ev": {"r2scan": 3.046, "hse06": 3.812, "dielectric_dependent_pbe0": 4.309, "dielectric_dependent_pbe0_with_vibrations": 4.206}, "cations": {"Sc": {"anions_around": 5.692, "median_bond_angstrom": 2.144}, "Y": {"anions_around": 6.097, "median_bond_angstrom": 2.298}}, "largest_force_left_ev_angstrom": 0.041, "structure_from_learned_potential": {"lattice_angstrom": [[11.52, 0.0, 0.0], [0.0, 11.52, 0.0], [0.0, 0.0, 11.52]], "sites_fractional": [["Sc", 0.2286, 0.8539, 0.5162], ["Sc", 0.3866, 0.9046, 0.2679], ["O", 0.6822, 0.6497, 0.606], ["Y", 0.0449, 0.2679, 0.4821], ["O", 0.584, 0.1332, 0.55], ["O", 0.8671, 0.5884, 0.0529], ["N", 0.4898, 0.803, 0.4096], ["Y", 0.1288, 0.0787, 0.2691], ["O", 0.3333, 0.5133, 0.2474], ["Y", 0.4746, 0.7123, 0.0054], ["Sc", 0.9192, 0.0079, 0.9738], ["O", 0.2962, 0.9945, 0.6151], ["Y", 0.2602, 0.3461, 0.2781], ["Y", 0.6812, 0.0658, 0.724], ["Sc", 0.5752, 0.958, 0.4737], ["Sc", 0.9926, 0.7785, 0.6809], ["O", 0.005, 0.1153, 0.8641], ["O", 0.1041, 0.1892, 0.6435], ["O", 0.9134, 0.6238, 0.5147], ["N", 0.3682, 0.5491, 0.9902], ["O", 0.799, 0.0783, 0.084], ["Sc", 0.2354, 0.4577, 0.9198], ["Y", 0.3561, 0.1297, 0.4901], ["O", 0.6188, 0.3757, 0.991], ["Y", 0.7233, 0.4541, 0.295], ["O", 0.7583, 0.6441, 0.313], ["N", 0.2296, 0.923, 0.3507], ["Y", 0.2298, 0.6109, 0.1229], ["Y", 0.7855, 0.7594, 0.4566], ["O", 0.2698, 0.0519, 0.8607], ["O", 0.5775, 0.1401, 0.071], ["O", 0.2401, 0.4697, 0.7323], ["O", 0.9654, 0.3951, 0.6042], ["O", 0.0979, 0.2559, 0.2026], ["Y", 0.9821, 0.7325, 0.9717], ["O", 0.5249, 0.0433, 0.8637], ["Y", 0.501, 0.7177, 0.5798], ["Y", 0.0964, 0.7868, 0.2884], ["O", 0.382, 0.2641, 0.6254], ["O", 0.1231, 0.6047, 0.9105], ["N", 0.087, 0.847, 0.8358], ["N", 0.8915, 0.3243, 0.0609], ["Y", 0.4991, 0.3709, 0.5302], ["Y", 0.0796, 0.2432, 0.0084], ["O", 0.4686, 0.0441, 0.3512], ["O", 0.4327, 0.5471, 0.5009], ["O", 0.1544, 0.4351, 0.4414], ["Y", 0.6483, 0.9776, 0.0034], ["Y", 0.7434, 0.1814, 0.4563], ["O", 0.143, 0.438, 0.0747], ["O", 0.1284, 0.7748, 0.0941], ["O", 0.8229, 0.4397, 0.7764], ["Y", 0.2444, 0.565, 0.5586], ["Y", 0.5287, 0.189, 0.2452], ["O", 0.0696, 0.9124, 0.5817], ["Y", 0.7239, 0.7774, 0.7591], ["Y", 0.401, 0.1487, 0.9869], ["O", 0.8956, 0.6762, 0.7977], ["N", 0.9168, 0.4118, 0.3101], ["O", 0.7127, 0.2552, 0.2649], ["Y", 0.1235, 0.0206, 0.7365], ["O", 0.9372, 0.8495, 0.359], ["N", 0.5874, 0.5559, 0.1694], ["Sc", 0.2176, 0.7186, 0.8068], ["O", 0.3474, 0.8103, 0.8985], ["O", 0.0685, 0.3507, 0.844], ["O", 0.1685, 0.6967, 0.4416], ["O", 0.8578, 0.8465, 0.0787], ["O", 0.3671, 0.7457, 0.1772], ["Sc", 0.9077, 0.2514, 0.2293], ["Y", 0.9131, 0.2491, 0.7544], ["Y", 0.0183, 0.5121, 0.7622], ["Y", 0.4636, 0.6336, 0.3036], ["O", 0.338, 0.0196, 0.1208], ["N", 0.5768, 0.8858, 0.6589], ["O", 0.0607, 0.5995, 0.2404], ["Y", 0.7412, 0.5051, 0.931], ["N", 0.0533, 0.0297, 0.0925], ["O", 0.7548, 0.1894, 0.8537], ["O", 0.4329, 0.2922, 0.3815], ["O", 0.1116, 0.6541, 0.673], ["O", 0.2088, 0.1972, 0.4008], ["Y", 0.409, 0.9347, 0.7598], ["Sc", 0.4781, 0.4401, 0.0813], ["Sc", 0.0169, 0.5385, 0.3977], ["Y", 0.2372, 0.2802, 0.7387], ["N", 0.739, 0.9728, 0.4098], ["O", 0.6857, 0.3895, 0.4802], ["O", 0.4002, 0.2871, 0.1431], ["O", 0.647, 0.6737, 0.9128], ["N", 0.8461, 0.1295, 0.61], ["O", 0.7678, 0.9385, 0.8572], ["Sc", 0.731, 0.2385, 0.0171], ["Sc", 0.9776, 0.4726, 0.1357], ["N", 0.946, 0.1198, 0.3599], ["O", 0.8461, 0.853, 0.6182], ["Sc", 0.9124, 0.9899, 0.5136], ["Y", 0.2065, 0.929, 0.0096], ["Y", 0.7287, 0.7059, 0.1384], ["Y", 0.7978, 0.4954, 0.5947], ["O", 0.5908, 0.8351, 0.1072], ["Y", 0.8507, 0.9768, 0.2459], ["O", 0.3235, 0.7485, 0.6529], ["O", 0.2801, 0.2849, 0.9244]]}, "structure_after_r2scan": {"lattice_angstrom": [[11.359, 0.261, 0.247], [0.261, 11.758, 0.053], [0.247, 0.053, 11.289]], "sites_fractional": [["Sc", 0.2724, 0.8524, 0.5027], ["Sc", 0.3964, 0.9088, 0.2569], ["O", 0.6915, 0.6538, 0.6164], ["Y", 0.0378, 0.2571, 0.4752], ["O", 0.5907, 0.1249, 0.5553], ["O", 0.8626, 0.5944, 0.0689], ["N", 0.4629, 0.8107, 0.4188], ["Y", 0.1424, 0.0781, 0.2497], ["O", 0.3336, 0.5082, 0.2313], ["Y", 0.4722, 0.7122, 0.0146], ["Sc", 0.9211, 0.0201, 0.9545], ["O", 0.3156, 0.9889, 0.6083], ["Y", 0.244, 0.351, 0.2612], ["Y", 0.6917, 0.0544, 0.7225], ["Sc", 0.57, 0.962, 0.4768], ["Sc", 0.004, 0.7886, 0.6856], ["O", 0.0101, 0.1279, 0.8486], ["O", 0.1434, 0.178, 0.6125], ["O", 0.9239, 0.6193, 0.5247], ["N", 0.3702, 0.5505, 0.9801], ["O", 0.7994, 0.082, 0.082], ["Sc", 0.2408, 0.4578, 0.9162], ["Y", 0.3382, 0.1409, 0.4928], ["O", 0.613, 0.3773, 0.0019], ["Y", 0.7139, 0.453, 0.2996], ["O", 0.7493, 0.6363, 0.3352], ["N", 0.2307, 0.9257, 0.3424], ["Y", 0.2181, 0.6123, 0.1125], ["Y", 0.7979, 0.7628, 0.4644], ["O", 0.2707, 0.0501, 0.8574], ["O", 0.5734, 0.1349, 0.0713], ["O", 0.2398, 0.4668, 0.7304], ["O", 0.9623, 0.3892, 0.6011], ["O", 0.0866, 0.2556, 0.188], ["Y", 0.9692, 0.7394, 0.9803], ["O", 0.5318, 0.0285, 0.8688], ["Y", 0.5093, 0.714, 0.5826], ["Y", 0.1172, 0.7806, 0.2985], ["O", 0.3847, 0.2585, 0.6332], ["O", 0.1218, 0.6059, 0.9153], ["N", 0.0868, 0.8541, 0.8392], ["N", 0.8782, 0.3357, 0.0544], ["Y", 0.4989, 0.3638, 0.5366], ["Y", 0.0766, 0.2449, 0.9956], ["O", 0.4622, 0.0479, 0.3509], ["O", 0.4411, 0.5448, 0.5055], ["O", 0.1555, 0.4324, 0.4408], ["Y", 0.6541, 0.9699, 0.0155], ["Y", 0.7473, 0.1715, 0.4513], ["O", 0.1449, 0.4374, 0.0762], ["O", 0.1134, 0.7782, 0.0989], ["O", 0.8142, 0.4515, 0.7811], ["Y", 0.2468, 0.5567, 0.5536], ["Y", 0.5239, 0.1926, 0.2487], ["O", 0.0842, 0.9095, 0.5777], ["Y", 0.7288, 0.7739, 0.7661], ["Y", 0.3985, 0.1452, 0.985], ["O", 0.9037, 0.6839, 0.8034], ["N", 0.9113, 0.4043, 0.312], ["O", 0.7072, 0.2581, 0.2633], ["Y", 0.1346, 0.0209, 0.7233], ["O", 0.9492, 0.8478, 0.3647], ["N", 0.5775, 0.5656, 0.1731], ["Sc", 0.2242, 0.7181, 0.8105], ["O", 0.3445, 0.8083, 0.9052], ["O", 0.0572, 0.3554, 0.8352], ["O", 0.2301, 0.6934, 0.4266], ["O", 0.8312, 0.8469, 0.089], ["O", 0.3441, 0.7466, 0.1792], ["Sc", 0.902, 0.2474, 0.2206], ["Y", 0.9, 0.26, 0.7534], ["Y", 0.0157, 0.5214, 0.758], ["Y", 0.43, 0.6381, 0.3159], ["O", 0.3206, 0.0272, 0.1189], ["N", 0.5864, 0.8799, 0.6554], ["O", 0.0605, 0.5934, 0.2473], ["Y", 0.7397, 0.5032, 0.9542], ["N", 0.0431, 0.0319, 0.0828], ["O", 0.7492, 0.1858, 0.8511], ["O", 0.4297, 0.297, 0.3867], ["O", 0.1218, 0.6583, 0.6718], ["O", 0.2061, 0.2003, 0.3758], ["Y", 0.4154, 0.9298, 0.7627], ["Sc", 0.4669, 0.4475, 0.0943], ["Sc", 0.0072, 0.5218, 0.3985], ["Y", 0.2276, 0.2816, 0.7366], ["N", 0.7377, 0.968, 0.4029], ["O", 0.6864, 0.3829, 0.4874], ["O", 0.3943, 0.287, 0.1396], ["O", 0.6529, 0.6842, 0.93], ["N", 0.8632, 0.131, 0.6045], ["O", 0.7799, 0.9354, 0.8599], ["Sc", 0.7204, 0.2364, 0.0189], ["Sc", 0.9739, 0.4705, 0.1379], ["N", 0.9457, 0.1167, 0.3521], ["O", 0.8536, 0.8592, 0.6205], ["Sc", 0.9302, 0.9847, 0.5056], ["Y", 0.201, 0.9254, 0.0057], ["Y", 0.712, 0.7098, 0.1611], ["Y", 0.793, 0.4945, 0.5938], ["O", 0.5627, 0.8441, 0.1271], ["Y", 0.866, 0.9727, 0.2366], ["O", 0.3363, 0.7524, 0.6657], ["O", 0.2716, 0.282, 0.9225]]}, "run_times": ["r²SCAN and HSE06 on the channel's crystal in our DFT code (8 atoms): 44 s on 16 vCPUs (Intel Xeon).", "melt, quench and vibrations of the glass with PET-MAD, 6 runs (104 atoms): 2,181 to 2,234 s each on 4 vCPUs (AMD EPYC).", "r²SCAN relaxation of the glass in our DFT code, 6 runs (104 atoms): 133 to 477 s each on 16 vCPUs (AMD EPYC, Intel Xeon).", "levels of the glass in our DFT code, once with HSE06 and twice with dielectric-dependent PBE0, 6 runs (104 atoms): 210 to 479 s each on 16 vCPUs (AMD EPYC, Intel Xeon).", "melt and quench of the insulator on the channel with PET-MAD, 10 runs (228 atoms): 838 to 1,680 s each on 16 vCPUs (AMD EPYC).", "r²SCAN relaxation of the stack in our DFT code, 10 runs (228 atoms): 310 to 1,048 s each on 16 vCPUs (AMD EPYC, Intel Xeon)."]}